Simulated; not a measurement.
{"formula": "Cu3ZnV4O14", "space_group": "P1", "property": "magnetic ordering temperature, exchange couplings and magnons", "method": {"name": "r²SCAN+U (U = 3 eV on Cu and 1 eV on V) fit to collinear orders' energies, with a classical Monte Carlo", "program": "The DFT code and UppASD 6.0.2", "known_error": "Our tests had too few crystals with such spins to give its error."}, "notes": ["These values belong to the calculated collinear order, which may well not be the real one, and another order would have others.", "The couplings are from the energies of collinear orders, with the relaxed crystal held. 24 runs were made, in cells of up to 44 atoms. The k-meshes have 16 to 36 points.", "Without a U, this fit gave KCuF₃ five times its measured temperature, so with spins on Cu its temperatures may be far too high.", "The Curie–Weiss temperature is much rougher than an ordering temperature, and can have the wrong sign where couplings compete.", "A coupling's neighbours are the number of such pairs that an atom of its first site has, on average.", "With the same couplings, quantum spins S would have mean-field and Curie–Weiss temperatures (S + 1)/S times as large as these classical ones.", "With a U the couplings and magnons may still be too strong. Classical spins order too low, which can hide that in the temperature.", "An element's sites are numbered as they come in the structure.", "The remaining notes are on the crystal's structure and ground state.", "In our tests on ten oxides and oxychlorides of divalent Cu, the gap in r²SCAN with a U missed measured ones by 0.4 eV on average, and was from 1.0 too narrow to 0.4 too wide.", "r²SCAN+U can choose the wrong magnetic order, or give one to a crystal that really has none."], "caution": "Some of these results are doubtful; see the notes after them.", "structure": {"cell": {"a": 5.518, "b": 5.606, "c": 10.113, "alpha": 104.18, "beta": 103.31, "gamma": 93.01}, "sites": [["Cu", "1a", 0, 0, 0], ["Cu", "1a", 0.1501, 0.8484, 0.5002], ["Cu", "1a", 0.6236, 0.6119, 0.5288], ["Zn", "1a", 0.7957, 0.4948, 0.036], ["V", "1a", 0.3804, 0.7697, 0.2226], ["V", "1a", 0.3826, 0.6803, 0.8003], ["V", "1a", 0.8471, 0.2301, 0.303], ["V", "1a", 0.9337, 0.2273, 0.7266], ["O", "1a", 0.0431, 0.0716, 0.3877], ["O", "1a", 0.086, 0.7648, 0.1167], ["O", "1a", 0.2057, 0.8684, 0.8773], ["O", "1a", 0.2455, 0.3696, 0.7665], ["O", "1a", 0.3722, 0.7101, 0.3821], ["O", "1a", 0.3945, 0.7419, 0.6405], ["O", "1a", 0.5404, 0.0666, 0.2552], ["O", "1a", 0.5303, 0.5614, 0.1378], ["O", "1a", 0.6687, 0.7137, 0.91], ["O", "1a", 0.7429, 0.3962, 0.647], ["O", "1a", 0.8474, 0.5155, 0.409], ["O", "1a", 0.8608, 0.2183, 0.8847], ["O", "1a", 0.9308, 0.2539, 0.1519], ["O", "1a", 0.9165, 0.942, 0.6159]], "relaxed_in": "r²SCAN+U (U = 3 eV on Cu and 1 eV on V)", "starting_structure": "a calculated one from the Materials Project"}, "values": {"curie_temperature_K": 5.2, "mean_field_temperature_K": 18, "curie_weiss_temperature_K": -17, "model_keeps_the_order": true, "magnon_bandwidth_meV": 13, "mean_spins_with_what_they_induce_μB": {"Cu1": 1.0, "Cu2": 1.0, "Cu3": 1.0}, "chief_couplings": [{"pair": "Cu2–Cu3", "distance_Å": 2.98, "neighbours": 1, "spins": "opposed", "J_meV": -1.76}, {"pair": "Cu2–Cu3", "distance_Å": 5.29, "neighbours": 1, "spins": "opposed", "J_meV": -1.24}, {"pair": "Cu1–Cu2", "distance_Å": 5.18, "neighbours": 1, "spins": "opposed", "J_meV": -1.48}, {"pair": "Cu1–Cu2", "distance_Å": 5.22, "neighbours": 1, "spins": "opposed", "J_meV": -2.01}]}, "ground_state": {"method": "r²SCAN+U", "program": "dft", "energy_above_hull_meV_per_atom": 1, "magnetic_order": "ferrimagnetic", "kind_of_order_is_decided_in_this_method": false}, "notes_on_the_results": {"notes": ["They are fitted to E = −Σ J e·e over pairs of unit vectors, so a positive J favours parallel spins. There are 7 couplings, out to 5.3 Å, which take in those of longer bonds. Of the couplings, 3 are too small to tell from none, and taken as none. The fit misses the energies by 0.17 meV per spin, where those energies span 4.7 meV per spin. So large a misfit could hide weak couplings that matter, so the results are rough.", "All of one atom's couplings add up to: Cu1 +3.49, Cu2 +6.48, Cu3 +3.00 meV. In such a sum each counts as positive where it favours this order. In the model, parallel spins lie 4.3 meV per spin above this order, with the structure held.", "In the model this order is stable against every small turn, so no spiral, canting or other order lies lower.", "In one direction its order has next to no stiffness, since its layers or chains are hardly coupled or since couplings cancel, and a lone layer or chain of such spins never quite orders. So the Monte Carlo's figure is only an estimate: the temperature at which the order spreads across the finite sample that was simulated, or across one of its layers. Whether and where the real crystal orders would depend on its anisotropy and on quantum fluctuations, which are left out. In a ferrimagnet the Curie–Weiss temperature describes only the susceptibility far above the transition, and says little about the transition itself.", "The magnons are from linear spin-wave theory without anisotropy, and some spins twist almost freely, at least in one direction, so no stiffness is given for the long waves.", "The remaining notes are on the crystal's structure and ground state.", "The magnetic order is undecided, since the lowest states are too close to rank with confidence.", "The gap depends on the order: in r²SCAN+U and on the same k-points, another state, with opposed spins and no net moment, has a gap that is 0.07 eV wider."]}, "run_times": {"this_property": ["r²SCAN+U single point, 24 runs (spin-polarised): from 20 s (22 atoms, 36 k-points) to 63 s (44 atoms, 16 k-points) on 16 vCPUs (AMD EPYC), summing to 16 min.", "UppASD, classical Heisenberg Monte Carlo temperature scan with the model's ground state and spin waves (3 spins and 4 couplings per cell, supercells of some thousands of spins): 21 s on 16 vCPUs (Intel Xeon).", "Together these used 4.4 vCPU-hours."]}}